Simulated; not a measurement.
{"formula": "Sr2GeS4", "space_group": "P2_1/m", "property": "electric field gradients and quadrupole couplings", "method": {"name": "r²SCAN+rVV10", "program": "dft", "known_error": "In our tests on 74 crystals, 83 quadrupole couplings of various elements lay typically 10% from the measured ones, and within 25% four times in five, though small ones can be far off."}, "notes": ["The gradients are for atoms at rest. Vzz is the tensor's principal value of largest size. A coupling is the size of eQVzz/h, for the isotope's tabulated quadrupole moment Q (Stone, IAEA, INDC(NDS)-0833, 2021). A site's number counts its element's sites in the structure's order.", "The remaining notes are on the crystal's structure and ground state.", "The gap in r²SCAN+rVV10 is typically 20 to 30% too narrow, by our tests."], "values": {"sites": {"Sr1": {"Vzz_1e21_V_per_m2": -4.57, "asymmetry": 0.5, "isotope": "87Sr", "quadrupole_coupling_size_MHz": 33.7, "highest_NQR_line_MHz": 5.51}, "Sr2": {"Vzz_1e21_V_per_m2": -2.54, "asymmetry": 0.33, "isotope": "87Sr", "quadrupole_coupling_size_MHz": 18.8, "highest_NQR_line_MHz": 3.1}, "Ge": {"Vzz_1e21_V_per_m2": 1.23, "asymmetry": 0.21, "isotope": "73Ge", "quadrupole_coupling_size_MHz": 5.82, "highest_NQR_line_MHz": 0.967}, "S1": {"Vzz_1e21_V_per_m2": 14.1, "asymmetry": 0.21, "Vzz_axis": "towards a neighbouring Ge", "isotope": "33S", "quadrupole_coupling_size_MHz": 23.6, "highest_NQR_line_MHz": 11.9}, "S2": {"Vzz_1e21_V_per_m2": 14.5, "asymmetry": 0.04, "Vzz_axis": "towards a neighbouring Ge", "isotope": "33S", "quadrupole_coupling_size_MHz": 24.3, "highest_NQR_line_MHz": 12.2}, "S3": {"Vzz_1e21_V_per_m2": 12.9, "asymmetry": 0.05, "Vzz_axis": "towards a neighbouring Ge", "isotope": "33S", "quadrupole_coupling_size_MHz": 21.7, "highest_NQR_line_MHz": 10.9}}}, "structure": {"cell": {"a": 6.69, "b": 6.666, "c": 8.205, "beta": 108.2}, "sites": [["Sr", "2e", 0.2214, 0.25, 0.0534], ["Sr", "2e", 0.267, 0.25, 0.5676], ["Ge", "2e", 0.7745, 0.25, 0.2003], ["S", "2e", 0.5814, 0.25, 0.375], ["S", "2e", 0.5991, 0.25, 0.9236], ["S", "4f", 0.0048, 0.0048, 0.7396]], "relaxed_in": "r²SCAN+rVV10", "starting_structure": "a calculated one from the Materials Project"}, "ground_state": {"method": "r²SCAN+rVV10", "program": "dft", "energy_above_hull_meV_per_atom": 0, "magnetic_order": "none"}, "notes_on_the_results": {"notes": ["By Löwdin's projections, S1's p orbital along the axis of Vzz holds 1.32 electrons, and the two across it 1.71 each on average; S2's p orbital along the axis of Vzz holds 1.32 electrons, and the two across it 1.71 each on average; S3's p orbital along the axis of Vzz holds 1.31 electrons, and the two across it 1.68 each on average. These counts move charge from anions to cations, so they compare only between sites with like neighbours, and to about 0.03 electron. They can explain a change of tens of percent in a gradient, but no smaller one."]}, "run_times": {"this_property": ["r²SCAN+rVV10 single point with electric field gradients (14 atoms, 120 k-points): 19 s on 16 vCPUs (Intel Xeon).", "r²SCAN+rVV10 single point (14 atoms, 120 k-points): 17 s on 16 vCPUs (Intel Xeon).", "Together these used 9.6 vCPU-minutes."]}}